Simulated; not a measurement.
{"series": "Fluorite oxides with 2 Ce on cation sites, in a cell of 32 formula units, as a (001) film at -3% strain", "what_changes": "the host", "about": "These values are gathered from the members' own records, and the series may have further members that aren't given here. A pair of members is compared in the methods that have both. The methods disagree on it if two put it in opposite orders, each by more than any stated margin, and it's otherwise too close to tell if one is within that margin. Signs are counted likewise. A percentage is null where the mean size is within the margin. Agreement between methods doesn't show that they're right.", "quantities": [{"quantity": "the monoclinic (P2₁/c) phase's energy over that of the polar phase in the film's named orientation, in meV per formula unit", "methods_and_checks": ["DFT, from structures that the learned potential PET-MAD proposed. Each semilocal functional has its own relaxations, and any other method is a single point on those of r²SCAN+rVV10. A film is a bulk cell, strained from its own composition's stress-free polar phase. This phase takes its lowest orientation on that plane in r²SCAN+rVV10, while the polar one that it's set against isn't turned. The other methods mostly keep that orientation, which needn't be their lowest. The nearest checks against measurements follow, for r²SCAN+rVV10. The tetragonal phase's energy over the monoclinic's at 0 K, against the heats of that change in hot HfO2 and ZrO2: 28% too high on 2 values (mark 30%); the change is 98% off. This missed our marks. Whether the dopants with which one lab found a high remanent polarisation (Y, La, Sr, Ba, Nd, Sm and Er) favour polar over monoclinic HfO2, at 6.25%, more than those with a low one (Al, Ga, In, Mg, Co and Ni): 42 of 42 pairs go the right way. This met our marks. The order within either group wasn't tested. Which way HfO2's phases move with more Y, Sr, Ba, Mg or Ce, against experiment: 5 of 6 go the right way. This met our marks. The wrong one is Mg's."], "members": [{"member": "Hf0.5Zr0.5O2", "r²SCAN+rVV10": -14.6, "r²SCAN": -31.8, "PBEsol": -30.1, "LDA": -15.3, "HSE06": -38.8}, {"member": "HfO2", "r²SCAN+rVV10": -18.3, "r²SCAN": -36.2, "PBEsol": -34.0, "LDA": -20.3, "HSE06": -42.7}, {"member": "ZrO2", "note": "Its own record lists a doubt. The cell that is listed as the monoclinic phase is strongly distorted, and lies 43% of the way to the tetragonal phase.", "r²SCAN": -28.6, "PBEsol": -25.0, "LDA": -12.9, "HSE06": -42.1}]}, {"quantity": "the tetragonal (P4₂/nmc) phase's energy over that of the polar phase in the film's named orientation, in meV per formula unit", "methods_and_checks": ["DFT, from structures that the learned potential PET-MAD proposed. Each semilocal functional has its own relaxations, and any other method is a single point on those of r²SCAN+rVV10. A film is a bulk cell, strained from its own composition's stress-free polar phase. This phase takes its lowest orientation on that plane in r²SCAN+rVV10, while the polar one that it's set against isn't turned. The other methods mostly keep that orientation, which needn't be their lowest. The nearest checks against measurements follow, for r²SCAN+rVV10. The tetragonal phase's energy over the monoclinic's at 0 K, against the heats of that change in hot HfO2 and ZrO2: 28% too high on 2 values (mark 30%); the change is 98% off. This missed our marks. Whether the dopants with which one lab found a high remanent polarisation (Y, La, Sr, Ba, Nd, Sm and Er) favour polar over monoclinic HfO2, at 6.25%, more than those with a low one (Al, Ga, In, Mg, Co and Ni): 42 of 42 pairs go the right way. This met our marks. The order within either group wasn't tested. Which way HfO2's phases move with more Y, Sr, Ba, Mg or Ce, against experiment: 5 of 6 go the right way. This met our marks. The wrong one is Mg's."], "members": [{"member": "Hf0.5Zr0.5O2", "r²SCAN+rVV10": 5.4, "r²SCAN": 8.8, "PBEsol": 1.4, "LDA": -14.1, "HSE06": 2.0}, {"member": "HfO2", "r²SCAN+rVV10": 32.1, "r²SCAN": 34.5, "PBEsol": 25.7, "LDA": 15.3, "HSE06": 20.1}, {"member": "ZrO2", "r²SCAN+rVV10": -22.4, "r²SCAN": -17.1, "PBEsol": -23.9, "LDA": -44.8, "HSE06": -17.1}], "agreement": {"margin": 2.0, "all methods": {"on_each_member's_sign": {"agree": 2, "disagree": 1}, "on_each_pair's_order": {"agree": 3, "disagree": 0}}, "r²SCAN against r²SCAN+rVV10": {"on_each_member's_sign": {"agree": 3, "disagree": 0}, "on_each_pair's_order": {"agree": 3, "disagree": 0}, "mean_difference": 3.7, "mean_absolute_difference_as_percent_of_the_mean_size": 18.5, "mean_absolute_difference_in_changes_between_members_as_percent_of_their_mean_size": 5.3}, "PBEsol against r²SCAN+rVV10": {"on_each_member's_sign": {"agree": 2, "disagree": 0, "too_close_to_tell": 1}, "on_each_pair's_order": {"agree": 3, "disagree": 0}, "mean_difference": -3.97, "mean_absolute_difference_as_percent_of_the_mean_size": 19.9, "mean_absolute_difference_in_changes_between_members_as_percent_of_their_mean_size": 9.0}, "LDA against r²SCAN+rVV10": {"on_each_member's_sign": {"agree": 2, "disagree": 1}, "on_each_pair's_order": {"agree": 3, "disagree": 0}, "mean_difference": -19.6, "mean_absolute_difference_as_percent_of_the_mean_size": 98.0, "mean_absolute_difference_in_changes_between_members_as_percent_of_their_mean_size": 10.3}, "HSE06 against r²SCAN+rVV10": {"on_each_member's_sign": {"agree": 2, "disagree": 0, "too_close_to_tell": 1}, "on_each_pair's_order": {"agree": 3, "disagree": 0}, "mean_difference": -3.37, "mean_absolute_difference_as_percent_of_the_mean_size": 34.6, "mean_absolute_difference_in_changes_between_members_as_percent_of_their_mean_size": 31.7}}}, {"quantity": "the best-oriented polar phase's energy over that of the polar phase in the film's named orientation, in meV per formula unit", "methods_and_checks": ["DFT, from structures that the learned potential PET-MAD proposed. Each semilocal functional has its own relaxations, and any other method is a single point on those of r²SCAN+rVV10. A film is a bulk cell, strained from its own composition's stress-free polar phase. This phase takes its lowest orientation on that plane in r²SCAN+rVV10, while the polar one that it's set against isn't turned. The other methods mostly keep that orientation, which needn't be their lowest. The nearest checks against measurements follow, for r²SCAN+rVV10. The tetragonal phase's energy over the monoclinic's at 0 K, against the heats of that change in hot HfO2 and ZrO2: 28% too high on 2 values (mark 30%); the change is 98% off. This missed our marks. Whether the dopants with which one lab found a high remanent polarisation (Y, La, Sr, Ba, Nd, Sm and Er) favour polar over monoclinic HfO2, at 6.25%, more than those with a low one (Al, Ga, In, Mg, Co and Ni): 42 of 42 pairs go the right way. This met our marks. The order within either group wasn't tested. Which way HfO2's phases move with more Y, Sr, Ba, Mg or Ce, against experiment: 5 of 6 go the right way. This met our marks. The wrong one is Mg's."], "members": [{"member": "Hf0.5Zr0.5O2", "r²SCAN+rVV10": -63.3, "r²SCAN": -61.1, "PBEsol": -60.1, "LDA": -63.0, "HSE06": -64.6}, {"member": "HfO2", "r²SCAN+rVV10": -64.7, "r²SCAN": -62.3, "PBEsol": -61.4, "LDA": -64.1, "HSE06": -72.9}, {"member": "ZrO2", "r²SCAN+rVV10": -62.3, "r²SCAN": -59.6, "PBEsol": -59.0, "LDA": -62.2, "HSE06": -57.0}], "agreement": {"margin": 2.0, "all methods": {"on_each_member's_sign": {"agree": 3, "disagree": 0}, "on_each_pair's_order": {"agree": 0, "disagree": 0, "too_close_to_tell": 3}}, "r²SCAN against r²SCAN+rVV10": {"on_each_member's_sign": {"agree": 3, "disagree": 0}, "on_each_pair's_order": {"agree": 1, "disagree": 0, "too_close_to_tell": 2}, "mean_difference": 2.43, "mean_absolute_difference_as_percent_of_the_mean_size": 3.8, "mean_absolute_difference_in_changes_between_members_as_percent_of_their_mean_size": null}, "PBEsol against r²SCAN+rVV10": {"on_each_member's_sign": {"agree": 3, "disagree": 0}, "on_each_pair's_order": {"agree": 1, "disagree": 0, "too_close_to_tell": 2}, "mean_difference": 3.27, "mean_absolute_difference_as_percent_of_the_mean_size": 5.1, "mean_absolute_difference_in_changes_between_members_as_percent_of_their_mean_size": null}, "LDA against r²SCAN+rVV10": {"on_each_member's_sign": {"agree": 3, "disagree": 0}, "on_each_pair's_order": {"agree": 0, "disagree": 0, "too_close_to_tell": 3}, "mean_difference": 0.333, "mean_absolute_difference_as_percent_of_the_mean_size": 0.5, "mean_absolute_difference_in_changes_between_members_as_percent_of_their_mean_size": null}, "HSE06 against r²SCAN+rVV10": {"on_each_member's_sign": {"agree": 3, "disagree": 0}, "on_each_pair's_order": {"agree": 1, "disagree": 0, "too_close_to_tell": 2}, "mean_difference": -1.4, "mean_absolute_difference_as_percent_of_the_mean_size": 7.8, "mean_absolute_difference_in_changes_between_members_as_percent_of_their_mean_size": null}}}, {"quantity": "the polar phase's gap, in eV", "methods_and_checks": ["DFT, from structures that the learned potential PET-MAD proposed. Each semilocal functional has its own relaxations, and any other method is a single point on those of r²SCAN+rVV10. A film is a bulk cell, strained from its own composition's stress-free polar phase. The gap counts a defect's level. The nearest checks against measurements follow. The HSE06 gap, against a film of Hf0.5Zr0.5O2: 6% too high on 1 value (mark 10%). This met our marks."], "members": [{"member": "Hf0.5Zr0.5O2", "r²SCAN+rVV10": 2.52, "r²SCAN": 2.47, "PBEsol": 2.21, "LDA": 2.26, "HSE06": 4.18}, {"member": "HfO2", "r²SCAN+rVV10": 2.51, "r²SCAN": 2.47, "PBEsol": 2.2, "LDA": 2.24, "HSE06": 4.18}, {"member": "ZrO2", "r²SCAN+rVV10": 2.51, "r²SCAN": 2.46, "PBEsol": 2.2, "LDA": 2.25, "HSE06": 4.16}], "agreement": {"margin": 0.03, "all methods": {"on_each_member's_sign": {"agree": 3, "disagree": 0}, "on_each_pair's_order": {"agree": 0, "disagree": 0, "too_close_to_tell": 3}}, "r²SCAN against r²SCAN+rVV10": {"on_each_member's_sign": {"agree": 3, "disagree": 0}, "on_each_pair's_order": {"agree": 0, "disagree": 0, "too_close_to_tell": 3}, "mean_difference": -0.0467, "mean_absolute_difference_as_percent_of_the_mean_size": 1.9, "mean_absolute_difference_in_changes_between_members_as_percent_of_their_mean_size": null}, "PBEsol against r²SCAN+rVV10": {"on_each_member's_sign": {"agree": 3, "disagree": 0}, "on_each_pair's_order": {"agree": 0, "disagree": 0, "too_close_to_tell": 3}, "mean_difference": -0.31, "mean_absolute_difference_as_percent_of_the_mean_size": 12.3, "mean_absolute_difference_in_changes_between_members_as_percent_of_their_mean_size": null}, "LDA against r²SCAN+rVV10": {"on_each_member's_sign": {"agree": 3, "disagree": 0}, "on_each_pair's_order": {"agree": 0, "disagree": 0, "too_close_to_tell": 3}, "mean_difference": -0.263, "mean_absolute_difference_as_percent_of_the_mean_size": 10.5, "mean_absolute_difference_in_changes_between_members_as_percent_of_their_mean_size": null}, "HSE06 against r²SCAN+rVV10": {"on_each_member's_sign": {"agree": 3, "disagree": 0}, "on_each_pair's_order": {"agree": 0, "disagree": 0, "too_close_to_tell": 3}, "mean_difference": 1.66, "mean_absolute_difference_as_percent_of_the_mean_size": 66.0, "mean_absolute_difference_in_changes_between_members_as_percent_of_their_mean_size": null}}}, {"quantity": "the barrier to uniform reversal by the tetragonal structure, in meV per formula unit", "methods_and_checks": ["DFT, from structures that the learned potential PET-MAD proposed. Each semilocal functional has its own relaxations, and any other method is a single point on those of r²SCAN+rVV10. A film is a bulk cell, strained from its own composition's stress-free polar phase. A barrier is its top over the starting state, so it leaves out the larger climb from any lower structure on the way. Barriers have no measured values. The nearest checks against measurements follow, for r²SCAN+rVV10. The steepest slope of a uniform reversal's energy against its polarisation, on the route where it's least, against the coercive fields along c of (111) HfO2 films with Ce, Y or Zr: 7.7 times as large on 5 values (mark 50%). This missed our marks. Films switch by nuclei and moving walls."], "members": [{"member": "Hf0.5Zr0.5O2", "r²SCAN+rVV10": 53.6, "r²SCAN": 53.7, "PBEsol": 46.1, "LDA": 39.1, "HSE06": 47.1}, {"member": "HfO2", "r²SCAN+rVV10": 76.4, "r²SCAN": 76.8, "PBEsol": 66.4, "LDA": 61.2, "HSE06": 66.7}, {"member": "ZrO2", "r²SCAN+rVV10": 36.5, "r²SCAN": 36.3, "PBEsol": 31.0, "LDA": 24.2, "HSE06": 31.6}], "agreement": {"margin": 2.0, "all methods": {"on_each_member's_sign": {"agree": 3, "disagree": 0}, "on_each_pair's_order": {"agree": 3, "disagree": 0}}, "r²SCAN against r²SCAN+rVV10": {"on_each_member's_sign": {"agree": 3, "disagree": 0}, "on_each_pair's_order": {"agree": 3, "disagree": 0}, "mean_difference": 0.1, "mean_absolute_difference_as_percent_of_the_mean_size": 0.4, "mean_absolute_difference_in_changes_between_members_as_percent_of_their_mean_size": 1.5}, "PBEsol against r²SCAN+rVV10": {"on_each_member's_sign": {"agree": 3, "disagree": 0}, "on_each_pair's_order": {"agree": 3, "disagree": 0}, "mean_difference": -7.67, "mean_absolute_difference_in_changes_between_members_as_percent_of_their_mean_size": 11.3}, "LDA against r²SCAN+rVV10": {"on_each_member's_sign": {"agree": 3, "disagree": 0}, "on_each_pair's_order": {"agree": 3, "disagree": 0}, "mean_difference": -14.0, "mean_absolute_difference_as_percent_of_the_mean_size": 25.2, "mean_absolute_difference_in_changes_between_members_as_percent_of_their_mean_size": 7.3}, "HSE06 against r²SCAN+rVV10": {"on_each_member's_sign": {"agree": 3, "disagree": 0}, "on_each_pair's_order": {"agree": 3, "disagree": 0}, "mean_difference": -7.03, "mean_absolute_difference_as_percent_of_the_mean_size": 12.7, "mean_absolute_difference_in_changes_between_members_as_percent_of_their_mean_size": 12.0}}}, {"quantity": "the barrier to uniform reversal across the cation planes, in meV per formula unit", "methods_and_checks": ["DFT, from structures that the learned potential PET-MAD proposed. Each semilocal functional has its own relaxations, and any other method is a single point on those of r²SCAN+rVV10. A film is a bulk cell, strained from its own composition's stress-free polar phase. A barrier is its top over the starting state, so it leaves out the larger climb from any lower structure on the way. Barriers have no measured values. The nearest checks against measurements follow, for r²SCAN+rVV10. The steepest slope of a uniform reversal's energy against its polarisation, on the route where it's least, against the coercive fields along c of (111) HfO2 films with Ce, Y or Zr: 7.7 times as large on 5 values (mark 50%). This missed our marks. Films switch by nuclei and moving walls."], "members": [{"member": "Hf0.5Zr0.5O2", "r²SCAN+rVV10": 105.4, "r²SCAN": 114.8, "PBEsol": 107.3, "LDA": 107.1, "HSE06": 127.0}, {"member": "HfO2", "r²SCAN+rVV10": 118.9, "r²SCAN": 128.6, "PBEsol": 119.0, "LDA": 119.0, "HSE06": 135.3}, {"member": "ZrO2", "r²SCAN+rVV10": 92.4, "r²SCAN": 102.0, "PBEsol": 95.4, "LDA": 97.1, "HSE06": 118.2}], "agreement": {"margin": 2.0, "all methods": {"on_each_member's_sign": {"agree": 3, "disagree": 0}, "on_each_pair's_order": {"agree": 3, "disagree": 0}}, "r²SCAN against r²SCAN+rVV10": {"on_each_member's_sign": {"agree": 3, "disagree": 0}, "on_each_pair's_order": {"agree": 3, "disagree": 0}, "mean_difference": 9.57, "mean_absolute_difference_as_percent_of_the_mean_size": 9.1, "mean_absolute_difference_in_changes_between_members_as_percent_of_their_mean_size": 1.1}, "PBEsol against r²SCAN+rVV10": {"on_each_member's_sign": {"agree": 3, "disagree": 0}, "on_each_pair's_order": {"agree": 3, "disagree": 0}, "mean_difference": 1.67, "mean_absolute_difference_as_percent_of_the_mean_size": 1.6, "mean_absolute_difference_in_changes_between_members_as_percent_of_their_mean_size": 10.9}, "LDA against r²SCAN+rVV10": {"on_each_member's_sign": {"agree": 3, "disagree": 0}, "on_each_pair's_order": {"agree": 3, "disagree": 0}, "mean_difference": 2.17, "mean_absolute_difference_as_percent_of_the_mean_size": 2.1, "mean_absolute_difference_in_changes_between_members_as_percent_of_their_mean_size": 17.4}, "HSE06 against r²SCAN+rVV10": {"on_each_member's_sign": {"agree": 3, "disagree": 0}, "on_each_pair's_order": {"agree": 3, "disagree": 0}, "mean_difference": 21.3, "mean_absolute_difference_as_percent_of_the_mean_size": 20.1, "mean_absolute_difference_in_changes_between_members_as_percent_of_their_mean_size": 35.5}}}, {"quantity": "the barrier on the lowest free path found, in meV per formula unit", "methods_and_checks": ["DFT, from structures that the learned potential PET-MAD proposed. Each semilocal functional has its own relaxations, and any other method is a single point on those of r²SCAN+rVV10. A film is a bulk cell, strained from its own composition's stress-free polar phase. A barrier is its top over the starting state, so it leaves out the larger climb from any lower structure on the way. On a free path the rows of atoms needn't reverse in step, so its barrier depends on the cell's size. The main method is r²SCAN+rVV10. The other methods have only the saddle that is highest in the main one. Barriers have no measured values. The nearest checks against measurements follow, for r²SCAN+rVV10. The steepest slope of a uniform reversal's energy against its polarisation, on the route where it's least, against the coercive fields along c of (111) HfO2 films with Ce, Y or Zr: 7.7 times as large on 5 values (mark 50%). This missed our marks. Films switch by nuclei and moving walls."], "members": [{"member": "Hf0.5Zr0.5O2", "note": "Its own record lists a doubt. In PET-MAD the free path passes through a structure 35 meV per formula unit below both polar states. The barrier that is given counts from the start, and the climb out of that structure is larger.", "r²SCAN+rVV10": 29.7, "r²SCAN": 33.3, "PBEsol": 31.2, "LDA": 31.5, "HSE06": 38.1}, {"member": "HfO2", "note": "Its own record lists a doubt. In PET-MAD the free path passes through a structure 34 meV per formula unit below both polar states. The barrier that is given counts from the start, and the climb out of that structure is larger.", "r²SCAN+rVV10": 33.7, "r²SCAN": 37.3, "PBEsol": 34.3, "LDA": 34.6, "HSE06": 39.6}, {"member": "ZrO2", "note": "Its own record lists a doubt. In PET-MAD the free path passes through a structure 35 meV per formula unit below both polar states. The barrier that is given counts from the start, and the climb out of that structure is larger.", "r²SCAN+rVV10": 27.7, "r²SCAN": 31.4, "PBEsol": 29.3}]}, {"quantity": "the polarisation that reverses by the tetragonal structure, in μC/cm²", "methods_and_checks": ["DFT, from structures that the learned potential PET-MAD proposed. Each semilocal functional has its own relaxations, and any other method is a single point on those of r²SCAN+rVV10. A film is a bulk cell, strained from its own composition's stress-free polar phase. The nearest checks against measurements follow, for r²SCAN+rVV10. The polarisation by the tetragonal route, against spontaneous ones inferred from Y-doped HfO2 films: 12% off on 3 values (mark 20%). This met our marks. That polarisation, against √3 times the remanent one of (111) HfO2 films with Ce, Y or Zr: 2.1 times as large on 5 values (mark 20%); the changes are 46% off; 2 of 2 go the right way. This missed our marks. A remanent value counts only the part of a film that is polar and switches."], "members": [{"member": "Hf0.5Zr0.5O2", "r²SCAN+rVV10": 60.5, "r²SCAN": 59.1, "PBEsol": 60.3, "LDA": 61.0}, {"member": "HfO2", "r²SCAN+rVV10": 60.4, "r²SCAN": 59.0, "PBEsol": 60.2, "LDA": 61.4}, {"member": "ZrO2", "r²SCAN+rVV10": 60.6, "r²SCAN": 59.3, "PBEsol": 60.5, "LDA": 60.6}], "agreement": {"margin": 0.3, "all methods": {"on_each_member's_sign": {"agree": 3, "disagree": 0}, "on_each_pair's_order": {"agree": 0, "disagree": 0, "too_close_to_tell": 3}}, "r²SCAN against r²SCAN+rVV10": {"on_each_member's_sign": {"agree": 3, "disagree": 0}, "on_each_pair's_order": {"agree": 0, "disagree": 0, "too_close_to_tell": 3}, "mean_difference": -1.37, "mean_absolute_difference_as_percent_of_the_mean_size": 2.3, "mean_absolute_difference_in_changes_between_members_as_percent_of_their_mean_size": null}, "PBEsol against r²SCAN+rVV10": {"on_each_member's_sign": {"agree": 3, "disagree": 0}, "on_each_pair's_order": {"agree": 0, "disagree": 0, "too_close_to_tell": 3}, "mean_difference": -0.167, "mean_absolute_difference_as_percent_of_the_mean_size": 0.3, "mean_absolute_difference_in_changes_between_members_as_percent_of_their_mean_size": null}, "LDA against r²SCAN+rVV10": {"on_each_member's_sign": {"agree": 3, "disagree": 0}, "on_each_pair's_order": {"agree": 0, "disagree": 0, "too_close_to_tell": 3}, "mean_difference": 0.5, "mean_absolute_difference_as_percent_of_the_mean_size": 0.8, "mean_absolute_difference_in_changes_between_members_as_percent_of_their_mean_size": null}}}, {"quantity": "the polarisation that reverses across the cation planes, in μC/cm²", "methods_and_checks": ["DFT, from structures that the learned potential PET-MAD proposed. Each semilocal functional has its own relaxations, and any other method is a single point on those of r²SCAN+rVV10. A film is a bulk cell, strained from its own composition's stress-free polar phase. The nearest checks against measurements follow, for r²SCAN+rVV10. The polarisation by the tetragonal route, against spontaneous ones inferred from Y-doped HfO2 films: 12% off on 3 values (mark 20%). This met our marks. That polarisation, against √3 times the remanent one of (111) HfO2 films with Ce, Y or Zr: 2.1 times as large on 5 values (mark 20%); the changes are 46% off; 2 of 2 go the right way. This missed our marks. A remanent value counts only the part of a film that is polar and switches."], "members": [{"member": "Hf0.5Zr0.5O2", "r²SCAN+rVV10": 67.0, "r²SCAN": 67.7, "PBEsol": 67.6, "LDA": 69.0}, {"member": "HfO2", "r²SCAN+rVV10": 68.2, "r²SCAN": 68.9, "PBEsol": 68.4, "LDA": 69.4}, {"member": "ZrO2", "r²SCAN+rVV10": 66.0, "r²SCAN": 66.7, "PBEsol": 66.8, "LDA": 68.7}], "agreement": {"margin": 0.3, "all methods": {"on_each_member's_sign": {"agree": 3, "disagree": 0}, "on_each_pair's_order": {"agree": 2, "disagree": 0, "too_close_to_tell": 1}}, "r²SCAN against r²SCAN+rVV10": {"on_each_member's_sign": {"agree": 3, "disagree": 0}, "on_each_pair's_order": {"agree": 3, "disagree": 0}, "mean_difference": 0.7, "mean_absolute_difference_as_percent_of_the_mean_size": 1.0, "mean_absolute_difference_in_changes_between_members_as_percent_of_their_mean_size": 0.0}, "PBEsol against r²SCAN+rVV10": {"on_each_member's_sign": {"agree": 3, "disagree": 0}, "on_each_pair's_order": {"agree": 3, "disagree": 0}, "mean_difference": 0.533, "mean_absolute_difference_as_percent_of_the_mean_size": 0.8, "mean_absolute_difference_in_changes_between_members_as_percent_of_their_mean_size": 27.3}, "LDA against r²SCAN+rVV10": {"on_each_member's_sign": {"agree": 3, "disagree": 0}, "on_each_pair's_order": {"agree": 2, "disagree": 0, "too_close_to_tell": 1}, "mean_difference": 1.97, "mean_absolute_difference_as_percent_of_the_mean_size": 2.9, "mean_absolute_difference_in_changes_between_members_as_percent_of_their_mean_size": 68.2}}}]}